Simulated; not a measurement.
{"formula": "TiMoNi6", "space_group": "Pmm2", "property": "plasma frequency and Fermi velocity", "method": {"name": "r²SCAN", "program": "The DFT code and BoltzTraP2 26.3.1", "known_error": "In our tests on 28 metals, its plasma frequencies missed the measured ones by 13% in the median and were mostly too high, most of all in the magnets Fe and FeSn, at 1.7 and 2.6 times the measured."}, "notes": ["BoltzTraP2 interpolated the bands from 945 irreducible k-points. The sums over the Fermi surface are at 300 K, without spin–orbit coupling. The plasma frequency is Drude's, unscreened. All electrons are taken to have one mean free path λ, which isn't calculated. Correlations that make electrons heavier are left out."], "structure": {"cell": {"a": 4.146, "b": 4.997, "c": 4.437}, "sites": [["Ti", "1a", 0, 0, 0], ["Mo", "1d", 0.5, 0.5, 0.3056], ["Ni", "1b", 0, 0.5, 0.9815], ["Ni", "1c", 0.5, 0, 0.3344], ["Ni", "2g", 0, 0.2512, 0.492], ["Ni", "2h", 0.5, 0.2525, 0.813]], "relaxed_in": "r²SCAN", "starting_structure": "a calculated one, made by putting other elements into a structure from the Materials Project or the Crystallography Open Database and relaxing it with the learned potential PET-OMat"}, "values": {"plasma_frequency_eV": 3.19, "rms_fermi_velocity_1e5_m_per_s": 2.46, "resistivity_times_mean_free_path_1e-16_ohm_m2": 13.5, "lowest_plasma_frequency_eV": 2.64, "highest_plasma_frequency_eV": 3.68, "resistivity_times_mean_free_path_along_best_axis_1e-16_ohm_m2": 10.1, "resistivity_times_mean_free_path_along_worst_axis_1e-16_ohm_m2": 22.8}, "ground_state": {"method": "r²SCAN", "program": "dft", "energy_above_hull_meV_per_atom": 18, "magnetic_order": "none"}, "notes_on_the_results": {"notes": ["The plasma frequency is 3.68 eV along b, 3.16 along a and 2.64 along c, with a root mean square of 3.19. On their own k-mesh, these sums have 0.74 states per eV and atom at the Fermi level.", "The resistivity times λ is 10.1 × 10⁻¹⁶ Ω m² along b, 12.6 along a and 22.8 along c, with a harmonic mean of 13.5."]}, "run_times": {"this_property": ["r²SCAN single point with band energies (8 atoms, 490 k-points, bands at 144 k-points): 32 s on 4 vCPUs (AMD EPYC).", "r²SCAN single point with band energies, 4 runs (8 atoms, 490 k-points): from 17 s (bands at 360 k-points) to 25 s (bands at 945 k-points) on 16 vCPUs (AMD EPYC), summing to 79 s.", "BoltzTraP2, band interpolation and Boltzmann transport, 3 runs (8 atoms): from 4 s (6 bands, 144 irreducible k-points) to 8 s (7 bands, 945 irreducible k-points) on 4 vCPUs (AMD EPYC), summing to 16 s.", "Together these used 24 vCPU-minutes."]}}